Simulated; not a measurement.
{"formula": "Pr2Ru2O7", "space_group": "Fd-3m", "property": "band gap and magnetic moments under pressure", "method": {"name": "r²SCAN, from cells of slightly less and more volume with the shape and atoms relaxed, at 0 K", "program": "our DFT code", "known_error": "In our tests of r²SCAN on nine mostly stiff crystals without moments, the gap's dE/d ln V was on average 1.0 eV from the measured one and its dE/dP 7 meV per GPa, though a soft crystal's error per GPa can be many times that, and those tests say nothing of a magnet's slopes; none of those tests used our PAW files with 4f in the core."}, "notes": ["With 4f held in the core, the band edges are those of the other electrons, and the real crystal may have a 4f level between them.", "The remaining notes are on the crystal's structure and ground state.", "Pr is calculated as trivalent, with its 4f electrons held in the core, so their moment and levels are left out. Its PAW file is pslibrary's, regenerated with an added f projector that was set by agreement with VASP.", "Pr's filled 4f level can really lie above the anions' bands, and narrow the gap greatly.", "r²SCAN can choose the wrong magnetic order, or give one to a crystal that really has none."], "caution": "Some of these results are doubtful; see the notes after them.", "values": {"gap_slope_with_pressure_meV_per_GPa": -2.5, "gap_slope_with_log_volume_eV": 0.5, "least_direct_gap_slope_with_log_volume_eV": 0.11, "log_moment_slope_with_log_volume": 0.51, "hydrostatic_bulk_modulus_GPa": 197}, "structure": {"origin_choice": 2, "cell": {"a": 10.439}, "sites": [["Pr", "16c", 0, 0, 0], ["Ru", "16d", 0.5, 0.5, 0.5], ["O", "8a", 0.125, 0.125, 0.125], ["O", "48f", 0.4207, 0.125, 0.125]], "relaxed_in": "r²SCAN", "starting_structure": "a calculated one from the Materials Project"}, "ground_state": {"method": "r²SCAN", "program": "our DFT code", "energy_above_hull_meV_per_atom": 12, "band_gap_eV": 0.13, "magnetic_order_without_4f_moments": "antiferromagnetic", "kind_of_order_is_decided_in_this_method": false}, "notes_on_the_results": {"notes": ["With 1% less and more volume (steps of 0.01 in ln V), and the shape and atoms relaxed, in the same magnetic order, the pressure changes by +2.02 and −1.93 GPa, which is a bulk modulus of 197 GPa.", "The r²SCAN gap changes by −5 meV when squeezed and by +5 meV when stretched, so dE/d ln V is 0.50 eV and dE/dP is −2.5 meV per GPa.", "The least direct gap changes by −2 meV when squeezed and by +1 meV when stretched, so its dE/d ln V is 0.11 eV and its dE/dP is −0.5 meV per GPa.", "The integral of the spin density's size, which is 0.32 μB per atom, changes by −0.51% when squeezed and by +0.50% when stretched, so d ln m/d ln V is 0.51.", "A slope of under 1 eV in the volume is within the method's error, so even its sign is unsure.", "The remaining notes are on the crystal's structure and ground state.", "The magnetic order is undecided, since the states that were compared may fill their orbitals differently.", "In its magnetic order, a distortion shifts atoms by up to 0.02 Å, which is averaged out in the structure that is given.", "Without a U, the gap in r²SCAN of a compound with moments on an open d shell can be several times too narrow.", "The ground state leaves out spin–orbit coupling, which is strong on Ru, and can change or remove the moments, and with them the order and any gap."]}, "run_times": {"this_property": ["Our DFT code, r²SCAN relaxation in a fixed cell, 5 runs (44 atoms, 64 k-points, spin-polarised): from 43 s (1 step) to 1.8 min (6 steps) on 16 vCPUs (AMD EPYC), summing to 5.2 min.", "Our DFT code, r²SCAN single point with band energies, 3 runs (44 atoms, 64 k-points, bands at 43 k-points, spin-polarised): 71 to 74 s each on 16 vCPUs (AMD EPYC), summing to 3.6 min.", "Together these used 2.4 vCPU-hours."]}}